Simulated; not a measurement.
{"formula": "NiRh2Te4", "space_group": "C2/m", "property": "relaxed structure and formation energy", "method": {"name": "r²SCAN", "program": "dft", "known_error": "On magnetic metals in our tests, it missed measured formation enthalpies by 0.08 eV per atom and volumes by 2% on average. Its competing phases and elements may have used any of our builds. Put on one zero, their energies agreed within 0.13 meV per atom in nine of ten, but about one magnetic run in fifty ended in another state."}, "notes": ["A learned potential took the relaxation's first steps, and DFT finished it. No distortion of lower symmetry was looked for, except any that an order of spins or orbitals brings, so the crystal may be unstable against one.", "The values with spin–orbit coupling rest on a further run, with no atom moved and the spins started along c. All the others leave it out.", "The hull is built from a list of measured and predicted phases of these elements, in the same method. Most of those were relaxed by a learned potential and then loosely by DFT, which in a few left the potential's cell as it was.", "In our tests the cohesive energies of 22 transition metals missed by 0.4 eV per atom on average, and a compound carries its elements' errors in proportion.", "The states at the Fermi level are averaged over about 0.1 eV.", "A label such as Te1 counts that element's sites, in the structure's order.", "The formation energy is relative to ferromagnetic fcc Ni, fcc Rh and trigonal Te.", "r²SCAN can give a metal moments that are too large, or that the real one lacks, and can choose the wrong order."], "values": {"formation_energy_eV_per_atom": -0.362, "energy_above_hull_meV_per_atom": 55, "cohesive_energy_eV_per_atom": 3.88, "band_gap_eV": 0.0, "states_at_fermi_level_per_eV_per_atom": 0.31, "unenhanced_sommerfeld_coefficient_mJ_per_K2_per_mol_of_atoms": 0.73, "density_g_per_cm3": 8.48, "volume_Å3_per_atom": 21.69, "magnetic_order": "antiferromagnetic", "kind_of_order_is_decided_in_this_method": true, "net_moment_μB_per_formula_unit": 0.0, "formation_energy_with_spin_orbit_eV_per_atom": -0.354, "band_gap_with_spin_orbit_eV": 0.0, "states_at_fermi_level_with_spin_orbit_per_eV_per_atom": 0.3, "dimensions_of_bonding": 3, "is_polar": false, "nearest_neighbours_Å": {"Rh–Te": 2.63, "Ni–Te": 2.68}, "neighbours": {"Ni": "6 Te (4 at 2.68 and 2 at 2.69 Å) and 2 Rh at 2.83 Å [NiTe₆ octahedron, angles 84 to 96°]", "Rh": "6 Te at 2.63 to 2.73 Å and 1 Ni at 2.83 Å [RhTe₆ octahedron, angles 81 to 99°]", "Te1": "3 Rh (2 at 2.63 and 1 at 2.64 Å) and 1 Ni at 2.69 Å", "Te2": "2 Ni at 2.68 Å and 3 Rh (1 at 2.71 and 2 at 2.73 Å)"}, "shortest_distances_of_other_pairs_Å": {"Rh–Rh": 3.85, "Ni–Ni": 3.99}, "lowest_mixture_of_other_formulas": [{"formula": "RhTe2", "space_group": "C2/m", "share_of_atoms": 0.857, "formation_energy_eV_per_atom": -0.469, "structure_is_by_analogy": true}, {"formula": "Ni", "share_of_atoms": 0.143}], "energy_above_that_mixture_meV_per_atom": 40}, "structure": {"cell": {"a": 12.881, "b": 3.994, "c": 6.917, "beta": 121.46}, "sites": [["Ni", "2a", 0, 0, 0], ["Rh", "4i", 0.2571, 0, 0.2691], ["Te", "4i", 0.1229, 0, 0.4561], ["Te", "4i", 0.371, 0, 0.0323]], "relaxed_in": "r²SCAN", "before_relaxation": {"source": "a calculated one from the Alexandria database", "space_group": "C2/m", "cell": {"a": 12.844, "b": 4.033, "c": 6.944, "beta": 121.66}, "sites": [["Ni", "2a", 0, 0, 0], ["Rh", "4i", 0.2582, 0, 0.271], ["Te", "4i", 0.1203, 0, 0.4544], ["Te", "4i", 0.3708, 0, 0.0311]]}}, "notes_on_the_results": {"notes": ["Through its 6 Te, Ni shares faces with 2 Rh, edges with 2 Ni, and corners with 12 Rh. Through its 6 Te, Rh shares a face with 1 Ni, edges with 6 Rh, and corners with 6 Ni.", "The crystal lies 55 meV per atom above another structure of this formula, one built by analogy with a form of NiRh₂S₄, in space group Fd-3m. That structure has a formation energy of −0.417 eV per atom and 22.8 Å³ per atom, and is listed with 14 atoms in its primitive cell. On its own mesh of k-points, that structure's gap is zero in r²SCAN.", "The RhTe₂ in the mixture lies 37 meV per atom below a measured form, which is in space group Pa-3 (COD 4124648).", "The relaxed crystal is itself among the listed phases, one built by analogy."]}, "run_times": {"relaxation_and_ground_state": ["The learned potential PET-OMat, first guess at the structure, which DFT may not use (7 atoms): 7 s on 4 vCPUs (Intel Xeon).", "r²SCAN single point, 6 runs (7 atoms): from 8 s (225 k-points, light settings) to 20 s (225 k-points, spin-polarised, light settings) on 4 vCPUs (AMD EPYC), summing to 92 s.", "r²SCAN single point, 9 runs (spin-polarised): from 10 s (7 atoms, 288 k-points, light settings) to 34 s (14 atoms, 320 k-points) on 16 vCPUs (AMD EPYC), summing to 3.0 min.", "r²SCAN relaxation (7 atoms, 288 k-points, spin-polarised, 6 steps): 22 s on 16 vCPUs (AMD EPYC).", "r²SCAN single point with band energies (14 atoms, 320 k-points, bands at 232 k-points, spin-polarised): 77 s on 16 vCPUs (AMD EPYC).", "r²SCAN single point with density of states (14 atoms, 100 k-points, 800-point k-mesh for the density of states, spin-polarised): 42 s on 16 vCPUs (AMD EPYC).", "r²SCAN+SOC single point with density of states (14 atoms, 100 k-points, 800-point k-mesh for the density of states): 2.5 min on 16 vCPUs (AMD EPYC).", "Together these used 2.2 vCPU-hours."]}}